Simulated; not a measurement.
{"material": "amorphous SiO₂/largely crystalline HfO₂ with an oxide layer of 75% Ti and 25% Yb", "family": "dipole layers between amorphous silica and largely crystalline hafnia", "design": {"dopant": "Ti", "codopant": "Yb", "share": 25}, "added_cations_1e14_per_cm2": {"Ti": 5.44, "Yb": 1.81}, "method": "Learned potentials made this structure. NEP89 quenched the two films, and PET-MAD relaxed them, and then, with every mass set to 25 u, melted the middle of the stack at 5000 K, held it at 3200 K for 4.5 ps, cooled it to 1400 K in 9 ps and then to 100 K, and relaxed it. r²SCAN in VASP at 420 eV (PAW, Γ point, dipole correction) then relaxed it for up to 12 steps, towards 0.12 eV/Å. Atoms tagged 0 stayed where the potentials put them, and those tagged 2 moved as one body. A threshold shift is the vacuum step of a blank, which is the same stack with a layer of HfO₂, less this stack's. The learned potential is poor for open 4f shells, so it melted Lu in place of Yb, and only the DFT relaxation tells the two apart. There Yb is trivalent, with its 4f electrons held in the core, so their levels are left out of the gap. Our DFT code has no PAW file of Eu, Gd or Yb with 4f in the core, so VASP calculated these cells. The undoped ones are our DFT code's.", "check_against_measurements": "This method missed its check: for six elements, differences between mean shifts were 0.32 V off, where 0.25 was allowed and predicting no change gives 0.44. That supports a large change's direction, and not its size. The other quantities are unchecked. Measured with Ti alone, in other stacks: about +0.25 V for 1 nm of its oxide (Maeng et al., Applied Physics Letters 96, 082905, 2010). No measured shift was compared for Yb.", "limits": "There is no silicon channel, gate metal or fixed charge, and the layer was put at the interface by hand. The potentials have no explicit long-range electrostatics. PET-MAD's energies favour large dipoles more than r²SCAN's do, so it probably exaggerates differences between layers. The slab's free faces can set its gap. The melt's height is fixed by an assumed volume for each oxide, which the added thickness mostly repeats.", "note": "This is one small glass. Its step scatters from glass to glass by 0.6 to 1.2 V, depending on the layer, so only the mean of many is a prediction. A state's shares are of its weight inside VASP's PAW spheres, and another division would give other shares.", "zero_of_the_shifts": "The blank only adds HfO₂ to HfO₂, which should shift nothing, yet its vacuum step lies 0.26 ± 0.05 V from that of the stack with no layer, for an unknown cause. So the zero of these shifts is unsure by about that much, and those from the blank were mostly more negative than the measured ones. This layer's mean shift is negative from the blank and positive from the stack with no layer, so the calculation doesn't show which way it moves a threshold.", "threshold_shift_of_all_cells_V": {"mean": -0.087, "standard_error": 0.07, "cells": 126, "mean_from_the_stack_with_no_layer": 0.182}, "r2SCAN": {"vacuum_step_hafnia_less_silica_eV": -2.09, "slab_gap_eV": 3.131, "highest_filled_state_shares": {"O": 0.92, "Si": 0.01, "Hf": 0.01, "Ti": 0.01, "Yb": 0.05}, "lowest_empty_state_shares": {"O": 0.08, "Si": 0.0, "Hf": 0.07, "Ti": 0.84, "Yb": 0.0}, "threshold_shift_V": 0.415, "largest_force_left_eV_per_angstrom": 0.105, "dopants": {"Ti": {"effective_coordination_number": 4.12, "oxygen_bond_angstrom": 1.854, "share_of_its_oxygens_on_Si": 0.32, "share_of_its_oxygens_on_Hf": 0.64}, "Yb": {"effective_coordination_number": 5.32, "oxygen_bond_angstrom": 2.202, "share_of_its_oxygens_on_Si": 0.67, "share_of_its_oxygens_on_Hf": 0.58}}, "Si_O_Si_bridges": 40, "oxygens_on_one_Si": 16, "O_O_bonds": 0}, "structure_from_the_learned_potentials": {"cell_angstrom": [10.5, 10.5, 29.0], "elements": "O O O Si O O O Si Si Si O O O O Si O O O O O O O O O O Si Si O O O Si Si O Si O O Si O O O Si Si Si O Si O O Si O O O O O O O O Si O Si O O Si Si O Si O Si Si O Si O O O Hf O O Hf O O Hf O O O Hf O O Hf Hf Hf O O Hf Hf O O O Hf Hf O O O O O O O Hf O Hf Hf Hf O O O O O O O Hf O O Hf O O Hf O Hf O O O Hf Hf O Hf O O O O O O O O Hf Hf O O O Ti Ti Yb O O O Ti O O Yb O O O Ti Ti O O O Ti O O", "tags": "10011101101011011000001010011010111000100000101001110010001011000011011122122111111212222111221121222212211112121222111122112111111121211222212111111111111111111111111", "positions_angstrom": [[4.575, 2.406, 16.071], [8.244, 7.063, 5.108], [1.873, 1.411, 6.927], [2.417, 6.855, 11.672], [3.783, 6.353, 12.292], [2.337, 6.278, 10.134], [1.326, 9.439, 7.196], [7.165, 6.083, 10.951], [0.17, 3.104, 9.289], [7.905, 9.722, 8.404], [2.914, 2.872, 13.355], [9.821, 8.393, 6.386], [8.36, 8.883, 11.784], [1.14, 6.456, 12.592], [4.308, 3.884, 6.316], [0.425, 10.327, 11.228], [3.911, 3.535, 10.697], [9.495, 9.501, 8.733], [7.973, 9.884, 5.193], [5.726, 4.216, 5.593], [7.394, 2.097, 5.46], [3.8, 10.243, 7.422], [8.421, 1.016, 11.719], [7.485, 3.846, 7.51], [7.357, 5.574, 9.431], [7.238, 3.66, 5.897], [0.405, 1.994, 6.677], [10.487, 2.332, 10.675], [6.458, 7.5, 10.692], [1.698, 5.361, 7.663], [6.928, 8.986, 11.135], [2.68, 9.256, 8.044], [1.781, 3.444, 9.159], [2.058, 10.032, 11.068], [6.397, 9.36, 14.816], [7.784, 0.582, 7.523], [1.443, 4.853, 6.133], [3.001, 4.612, 5.622], [10.5, 4.28, 13.894], [8.394, 4.509, 5.118], [8.338, 4.94, 8.368], [3.43, 1.327, 7.317], [1.965, 6.646, 8.602], [0.536, 7.417, 8.659], [5.45, 8.697, 13.641], [4.382, 4.26, 7.92], [9.608, 4.33, 9.249], [0.031, 8.687, 7.789], [7.431, 8.528, 7.365], [2.377, 9.806, 9.516], [2.997, 0.7, 11.64], [5.8, 9.471, 12.221], [0.649, 3.451, 6.04], [0.347, 5.81, 5.329], [6.986, 9.825, 9.719], [4.195, 2.248, 6.229], [9.213, 5.822, 5.644], [9.158, 5.789, 7.271], [5.164, 5.826, 12.966], [9.852, 1.128, 5.796], [9.62, 7.299, 14.192], [10.052, 1.181, 11.716], [8.248, 0.815, 5.969], [3.086, 7.684, 7.984], [8.273, 8.459, 5.95], [10.147, 2.132, 8.072], [10.181, 8.684, 14.983], [3.454, 3.432, 9.151], [3.798, 1.894, 8.789], [7.362, 1.821, 12.704], [2.148, 8.493, 11.637], [3.936, 8.734, 14.111], [9.23, 1.118, 21.616], [5.307, 9.955, 22.317], [4.911, 4.721, 14.102], [4.033, 2.812, 23.514], [5.506, 6.276, 22.004], [4.654, 6.384, 19.588], [9.488, 8.113, 21.098], [0.423, 6.549, 18.089], [2.061, 1.168, 17.782], [6.314, 7.987, 17.938], [6.795, 0.623, 17.134], [2.926, 7.838, 23.261], [2.002, 6.46, 20.428], [1.138, 4.488, 21.821], [5.4, 2.742, 21.974], [7.86, 1.076, 23.152], [0.469, 6.485, 21.804], [2.567, 5.933, 15.162], [10.239, 2.529, 16.042], [5.89, 2.578, 17.733], [2.686, 4.491, 23.124], [3.487, 9.793, 23.709], [9.021, 3.879, 21.352], [7.261, 6.873, 21.001], [0.068, 2.687, 22.081], [2.692, 1.056, 19.707], [6.106, 8.224, 22.806], [6.955, 6.063, 23.502], [3.892, 4.396, 21.478], [6.421, 4.461, 21.597], [0.882, 2.171, 19.855], [8.82, 9.597, 23.115], [1.232, 8.433, 22.351], [3.897, 4.483, 15.779], [8.001, 3.311, 12.59], [5.716, 9.88, 18.439], [8.281, 4.331, 19.531], [8.081, 7.697, 22.676], [4.129, 9.709, 16.874], [9.229, 2.746, 23.634], [6.75, 3.023, 19.472], [1.555, 2.821, 23.686], [1.657, 6.247, 23.565], [1.21, 0.83, 22.146], [4.207, 9.647, 19.817], [8.078, 7.737, 19.28], [5.94, 7.137, 13.524], [9.814, 5.939, 19.755], [10.318, 9.926, 21.553], [3.96, 7.866, 21.603], [1.422, 9.739, 20.049], [3.264, 4.804, 19.539], [6.244, 0.133, 23.892], [0.686, 6.018, 14.667], [1.615, 4.716, 18.413], [9.07, 9.552, 15.777], [8.123, 4.915, 14.812], [2.758, 8.258, 19.838], [1.277, 2.348, 14.495], [7.59, 1.281, 14.231], [7.992, 4.389, 22.999], [2.264, 7.542, 18.057], [6.523, 1.014, 21.588], [7.362, 5.79, 18.471], [3.393, 2.881, 19.722], [6.754, 2.828, 23.482], [9.385, 6.122, 23.012], [3.91, 1.016, 21.638], [4.111, 6.104, 23.523], [0.89, 2.915, 17.848], [2.786, 1.212, 23.285], [8.573, 6.045, 11.802], [0.075, 1.618, 13.149], [7.213, 9.496, 19.743], [3.961, 2.249, 12.052], [3.474, 0.915, 16.525], [10.198, 8.207, 12.199], [9.486, 3.596, 18.189], [10.258, 5.464, 16.487], [9.633, 8.023, 18.142], [5.602, 6.271, 17.985], [4.589, 1.155, 18.44], [4.681, 4.381, 17.855], [3.155, 7.997, 15.898], [2.127, 3.444, 16.122], [2.306, 0.773, 15.184], [6.108, 5.186, 11.801], [8.789, 4.753, 13.198], [7.539, 0.013, 15.509], [7.379, 3.371, 16.692], [0.274, 9.468, 13.738], [5.773, 1.879, 12.345], [8.987, 3.926, 16.186], [0.885, 7.925, 15.832], [4.652, 6.427, 16.448]]}, "structure_after_r2SCAN": {"cell_angstrom": [10.5, 10.5, 29.0], "elements": "O O O Si O O O Si Si Si O O O O Si O O O O O O O O O O Si Si O O O Si Si O Si O O Si O O O Si Si Si O Si O O Si O O O O O O O O Si O Si O O Si Si O Si O Si Si O Si O O O Hf O O Hf O O Hf O O O Hf O O Hf Hf Hf O O Hf Hf O O O Hf Hf O O O O O O O Hf O Hf Hf Hf O O O O O O O Hf O O Hf O O Hf O Hf O O O Hf Hf O Hf O O O O O O O O Hf Hf O O O Ti Ti Yb O O O Ti O O Yb O O O Ti Ti O O O Ti O O", "tags": "10011101101011011000001010011010111000100000101001110010001011000011011122122111111212222111221121222212211112121222111122112111111121211222212111111111111111111111111", "positions_angstrom": [[4.672, 2.668, 16.125], [8.244, 7.063, 5.108], [1.873, 1.411, 6.927], [2.5, 6.903, 11.658], [3.889, 6.445, 12.261], [2.354, 6.298, 10.138], [1.326, 9.439, 7.196], [7.247, 6.153, 10.956], [0.18, 3.108, 9.286], [7.905, 9.722, 8.404], [2.996, 2.952, 13.31], [9.821, 8.393, 6.386], [8.431, 8.95, 11.802], [1.233, 6.501, 12.598], [4.308, 3.884, 6.316], [0.494, 10.375, 11.267], [3.958, 3.585, 10.672], [9.495, 9.501, 8.733], [7.973, 9.884, 5.193], [5.726, 4.216, 5.593], [7.394, 2.097, 5.46], [3.8, 10.243, 7.422], [8.502, 1.051, 11.795], [7.485, 3.846, 7.51], [7.386, 5.596, 9.45], [7.238, 3.66, 5.897], [0.405, 1.994, 6.677], [10.532, 2.363, 10.693], [6.534, 7.566, 10.709], [1.698, 5.361, 7.663], [6.996, 9.057, 11.152], [2.68, 9.256, 8.044], [1.792, 3.454, 9.156], [2.124, 10.078, 11.063], [6.447, 9.58, 14.799], [7.784, 0.582, 7.523], [1.443, 4.853, 6.133], [3.001, 4.612, 5.622], [10.651, 4.365, 13.891], [8.394, 4.509, 5.118], [8.338, 4.94, 8.368], [3.43, 1.327, 7.317], [1.965, 6.646, 8.602], [0.536, 7.417, 8.659], [5.511, 8.857, 13.651], [4.382, 4.26, 7.92], [9.614, 4.329, 9.243], [0.031, 8.687, 7.789], [7.431, 8.528, 7.365], [2.37, 9.836, 9.503], [3.085, 0.736, 11.617], [5.866, 9.576, 12.214], [0.649, 3.451, 6.04], [0.347, 5.81, 5.329], [7.022, 9.877, 9.734], [4.195, 2.248, 6.229], [9.213, 5.822, 5.644], [9.158, 5.789, 7.271], [5.256, 5.966, 13.006], [9.852, 1.128, 5.796], [9.726, 7.366, 14.198], [10.134, 1.231, 11.763], [8.248, 0.815, 5.969], [3.086, 7.684, 7.984], [8.273, 8.459, 5.95], [10.147, 2.132, 8.072], [10.247, 8.772, 14.984], [3.463, 3.437, 9.139], [3.798, 1.894, 8.789], [7.458, 1.946, 12.706], [2.226, 8.534, 11.621], [3.995, 8.913, 14.114], [9.434, 1.407, 21.571], [5.511, 10.244, 22.271], [4.97, 4.9, 14.172], [4.237, 3.101, 23.469], [5.71, 6.565, 21.959], [4.815, 6.69, 19.545], [9.692, 8.396, 21.062], [0.526, 6.839, 17.969], [2.216, 1.456, 17.791], [6.518, 8.267, 17.873], [6.909, 0.847, 17.146], [3.13, 8.127, 23.215], [2.231, 6.727, 20.459], [1.342, 4.777, 21.776], [5.604, 3.031, 21.929], [8.064, 1.365, 23.107], [0.673, 6.774, 21.759], [2.663, 6.185, 15.186], [10.392, 2.68, 16.08], [5.996, 2.846, 17.758], [2.89, 4.78, 23.078], [3.691, 10.082, 23.664], [9.22, 4.171, 21.306], [7.473, 7.122, 20.983], [0.272, 2.976, 22.036], [2.879, 1.33, 19.693], [6.31, 8.513, 22.76], [7.159, 6.352, 23.456], [4.096, 4.684, 21.433], [6.625, 4.75, 21.552], [1.035, 2.457, 19.862], [9.024, 9.886, 23.069], [1.436, 8.722, 22.306], [3.974, 4.745, 15.842], [8.149, 3.406, 12.468], [5.853, 10.12, 18.436], [8.425, 4.582, 19.504], [8.285, 7.986, 22.63], [4.261, 9.934, 16.896], [9.433, 3.034, 23.588], [6.862, 3.301, 19.493], [1.759, 3.11, 23.641], [1.861, 6.536, 23.52], [1.414, 1.118, 22.1], [4.302, 9.915, 19.768], [8.226, 7.976, 19.261], [6.001, 7.295, 13.564], [9.956, 6.228, 19.651], [10.522, 10.215, 21.507], [4.164, 8.155, 21.557], [1.56, 10.044, 20.016], [3.41, 5.114, 19.515], [6.448, 0.422, 23.846], [0.806, 6.117, 14.648], [1.774, 5.035, 18.368], [9.126, 9.681, 15.713], [8.251, 4.962, 14.736], [2.88, 8.547, 19.837], [1.384, 2.497, 14.488], [7.687, 1.521, 14.274], [8.196, 4.678, 22.954], [2.361, 7.825, 18.076], [6.727, 1.303, 21.542], [7.518, 6.059, 18.468], [3.467, 3.191, 19.644], [6.958, 3.117, 23.437], [9.589, 6.41, 22.966], [4.114, 1.305, 21.593], [4.315, 6.393, 23.478], [1.048, 3.199, 17.879], [2.99, 1.501, 23.239], [8.694, 6.156, 11.756], [0.187, 1.691, 13.185], [7.261, 9.685, 19.813], [4.041, 2.3, 12.018], [3.604, 1.144, 16.528], [10.271, 8.259, 12.188], [9.641, 3.796, 18.218], [10.351, 5.607, 16.458], [9.752, 8.317, 18.114], [5.758, 6.572, 17.947], [4.757, 1.407, 18.491], [4.836, 4.659, 17.85], [3.199, 8.254, 15.919], [2.216, 3.696, 16.061], [2.417, 0.944, 15.211], [6.234, 5.289, 11.892], [8.947, 4.834, 13.123], [7.616, 0.202, 15.514], [7.515, 3.597, 16.767], [0.427, 9.494, 13.747], [5.872, 1.986, 12.352], [9.13, 4.066, 16.167], [0.906, 8.021, 15.914], [4.717, 6.719, 16.462]]}, "run_times": ["melt and quench of 2 cells with the learned potential PET-MAD, 64 runs (167 atoms): 2,597 to 5,814 s each on 4 vCPUs (AMD EPYC, Intel Xeon).", "r²SCAN relaxation in VASP, 128 runs (167 atoms): 1,083 to 16,173 s each on 16 vCPUs (AMD EPYC, Intel Xeon).", "HSE06 single point in VASP, 4 runs (167 atoms): 1,856 to 2,210 s each on 16 vCPUs (AMD EPYC, Intel Xeon)."]}